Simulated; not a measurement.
{"formula": "Bi2Fe1.5Al2.5O9", "space_group": "Pbam", "property": "random alloy", "of": {"alloy": "Bi2(Fe1-xAlx)4O9", "x": 0.625}, "method": {"name": "r²SCAN+U (U = 2.5 eV on Fe) on a special quasirandom cell of 60 atoms, at 0 K and without the entropy of mixing; the gap is HSE06's without spin–orbit coupling, from that cell's highest filled level to its lowest empty one", "program": "The DFT code, and icet 4.0 for the arrangement", "known_error": "In our tests on 44 magnetic insulators of 3d metals, HSE06 missed the measured gap, mostly an edge of absorption, by 0.7 eV on average, and was usually too wide."}, "notes": ["The gap is that of one small arrangement, whose outermost levels may lie on a few atoms, so it can differ in a larger cell.", "r²SCAN+U can choose the wrong magnetic order for an end member, or give one to a crystal that really has none.", "Spin–orbit coupling is left out, which may narrow the gap.", "In so small a cell the nearest of the shared sites are filled in an ordered way, and not at random.", "The distances are means over each shared site's 4 or 6 nearest atoms.", "Fe is spread evenly over 2 kinds of site, though real atoms may prefer one.", "The formation energy is relative to rhombohedral Bi, fcc Al, Fe's fitted energy and O₂'s fitted energy."], "values": {"band_gap_eV": 3.8, "mixing_energy_meV_per_atom": 12.0, "interaction_parameter_eV_per_shared_site": 0.192, "formation_energy_eV_per_atom": -2.304, "net_spin_moment_μB_per_atom": 0.0, "mean_sizes_of_spin_moments_in_atomic_spheres_μB": {"Fe": 3.86, "O": 0.05}, "density_g_per_cm3": 6.26, "volume_Å3_per_atom": 12.62, "volume_above_vegards_law_percent": 0.4, "mean_nearest_neighbour_distances_Å": {"Fe–O": 1.98, "Al–O": 1.85}}, "structure": {"cell": {"a": 7.842, "b": 8.258, "c": 5.847}, "sites": [["Bi", "4g", 0.1757, 0.3281, 0], [{"Fe": 0.375, "Al": 0.625}, "4e", 0, 0, 0.2607], [{"Fe": 0.375, "Al": 0.625}, "4h", 0.1468, 0.661, 0.5], ["O", "2d", 0, 0.5, 0.5], ["O", "4g", 0.1467, 0.0666, 0], ["O", "4h", 0.1387, 0.0882, 0.5], ["O", "8i", 0.1269, 0.7901, 0.2487]], "relaxed_in": "r²SCAN+U", "starting_structure": "one between the relaxed Bi2Fe4O9 and Bi2Al4O9, both begun in the structure of Bi2Fe4O9, which is a measured one from the Crystallography Open Database"}, "ground_state": {"method": "r²SCAN+U", "program": "dft", "energy_above_hull_meV_per_atom": 12}, "notes_on_the_results": {"notes": ["The cell's spins were started in the antiferromagnetic order that was found for Bi2Fe4O9. No other start was tried, so a lower state may exist, and a real alloy's spins may be disordered. The mixing energy is taken from each end member's own lowest state, which for Bi2Al4O9 has no moments.", "The structure is the supercell's average, in Bi2Fe4O9's symmetry, and the atoms lie up to 0.24 Å from its sites. A learned potential took the relaxation's first steps, and DFT finished it."]}, "run_times": {"this_property": ["The learned potential PET-OMat, first guess at the structure, which DFT may not use (30 atoms): 10 s on 4 vCPUs (AMD EPYC).", "r²SCAN+U single point, 11 runs (30 atoms): from 11 s (24 k-points, light settings) to 37 s (24 k-points, spin-polarised) on 4 vCPUs (AMD EPYC), summing to 4.1 min.", "r²SCAN+U single point, 43 runs (spin-polarised): from 5 s (30 atoms, 36 k-points, light settings) to 72 s (60 atoms, 54 k-points) on 16 vCPUs, summing to 9.6 min.", "r²SCAN+U relaxation, 5 runs (spin-polarised): from 14 s (30 atoms, 16 k-points, 6 steps) to 1.8 min (60 atoms, 16 k-points, 7 steps) on 16 vCPUs, summing to 4.0 min.", "r²SCAN+U single point with band energies, 2 runs (60 atoms, 54 k-points, spin-polarised): 1.7 min (bands at 26 k-points) and 5.0 min (bands at 40 k-points) on 16 vCPUs.", "r²SCAN+U single point with band energies (60 atoms, 8 k-points, bands at 10 k-points, spin-polarised): 4 s on one H100 GPU.", "r²SCAN+U+SOC single point with band energies (60 atoms, 8 k-points, bands at 10 k-points): 12 min on 32 vCPUs (AMD EPYC).", "The learned potential PET-MAD, first guess at the structure, which DFT may not use (30 atoms): 8 s on 4 vCPUs (AMD EPYC).", "r²SCAN single point (30 atoms, 24 k-points, spin-polarised): 23 s on 4 vCPUs (AMD EPYC).", "r²SCAN single point (30 atoms, 120 k-points): 10 s on 16 vCPUs (AMD EPYC).", "r²SCAN relaxation (30 atoms, 24 k-points, 5 steps): 11 s on 16 vCPUs (AMD EPYC).", "r²SCAN single point with band energies, 3 runs (30 atoms, 120 k-points): from 12 s (bands at 13 k-points) to 17 s (bands at 55 k-points) on 16 vCPUs (AMD EPYC), summing to 42 s.", "The learned potential PET-OMat, relaxations of the shaken end members, with the choice of their supercell (60 atoms): 77 s on 4 vCPUs (AMD EPYC).", "icet and the learned potential PET-OMat, search for a special quasirandom structure, and its relaxation to start DFT from (60 atoms): 70 s on 4 vCPUs (AMD EPYC).", "r²SCAN+U relaxation (60 atoms, 18 k-points, spin-polarised, 6 steps): 1.9 min on 16 vCPUs (AMD EPYC).", "r²SCAN+U single point (60 atoms, 60 k-points, spin-polarised): 2.2 min on 16 vCPUs (AMD EPYC).", "r²SCAN+U single point with band energies, 2 runs (60 atoms, 60 k-points, spin-polarised): 3.8 min (bands at 35 k-points) and 4.3 min (bands at 71 k-points) on 16 vCPUs (AMD EPYC).", "HSE06 single point with band energies (60 atoms, 12 k-points, bands at 2 k-points, spin-polarised): 2.1 min on 32 vCPUs (AMD EPYC).", "Together these used 17 vCPU-hours and 4 s of an H100.", "Of these, the runs added for a random alloy's supercell (methods run: a learned potential, r²SCAN+U, r²SCAN, HSE06) used 11 vCPU-hours.", "A calculation may also rest on runs that weren't added for it.", "Its runs, timed or not, include those on its pure end members."]}}